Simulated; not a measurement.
{"formula": "NaReBr6", "space_group": "C2/m", "property": "magnetic ground state among collinear orders", "method": {"name": "r²SCAN+rVV10", "program": "dft", "known_error": "On oxides and halides that come out as metals without a U in our tests, it told rightly whether a magnet has a net moment or is an antiferromagnet in 25 of 44, and gave moments to 32 of 38 that have no magnetic order. Its competing phases and elements may have used any of our builds. Put on one zero, their energies agreed within 0.13 meV per atom in nine of ten, but about one magnetic run in fifty ended in another state."}, "notes": ["The moments are spins alone, and a site's is that within a sphere whose radius is about 0.4 of its atom's shortest bond. That holds only a third to three quarters of a 4d or 5d ion's spin.", "The values with spin–orbit coupling rest on a further run, with no atom moved and the spins started along c. All the others leave it out.", "The polarisation is averaged over about 0.1 eV.", "Without a U, r²SCAN+rVV10 can turn an insulating oxide or halide with moments into a metal.", "The magnetic orders were compared without spin–orbit coupling, which is strong on Re, and can change which is lowest.", "r²SCAN+rVV10 can give a metal moments that are too large, or that the real one lacks, and can choose the wrong order."], "caution": "Some of these results are doubtful; see the notes after them.", "structure": {"cell": {"a": 6.987, "b": 10.905, "c": 6.444, "beta": 108.23}, "sites": [["Na", "2a", 0, 0, 0], ["Re", "2d", 0, 0.5, 0.5], ["Br", "4i", 0.2737, 0, 0.7246], ["Br", "8j", 0.2057, 0.3356, 0.7351]], "relaxed_in": "r²SCAN+rVV10", "starting_structure": "a calculated one from the Open Quantum Materials Database"}, "values": {"magnetic_order": "ferromagnetic", "kind_of_order_is_decided_in_this_method": true, "net_moment_μB_per_formula_unit": 2.0, "magnetisation_T": 0.1, "site_moments_μB": {"Re": 1.4}, "spin_polarisation_at_fermi_level_percent": 100, "whole_band_gap_of_the_insulating_spin_eV": 1.51, "with_spin_orbit": {"sizes_of_spin_moments_μB": {"Re": 1.34}, "net_spin_moment_μB_per_formula_unit": 1.95}, "without_it_on_the_same_k_points": {"sizes_of_spin_moments_μB": {"Re": 1.4}, "net_spin_moment_μB_per_formula_unit": 2.0}, "list_of_orders": [{"order": "parallel spins", "energy_meV_per_magnetic_atom": 0}, {"order": "spins opposed in none of the Re–Re pairs at 6.45 Å and 1/4 at 6.48 Å", "energy_meV_per_magnetic_atom": 9.7}, {"order": "spins opposed in none of the Re–Re pairs at 6.45 Å and half at 6.48 Å", "energy_meV_per_magnetic_atom": 16.9}, {"order": "spins opposed in none of the Re–Re pairs at 6.45 Å and all at 6.48 Å", "energy_meV_per_magnetic_atom": 28}, {"order": "spins opposed in all of the Re–Re pairs at 6.45 Å and none at 6.48 Å", "energy_meV_per_magnetic_atom": 38}]}, "ground_state": {"method": "r²SCAN+rVV10", "program": "dft", "energy_above_hull_meV_per_atom": 45}, "notes_on_the_results": {"notes": ["By their coarse meshes of k-points, the list's energies can be several meV off.", "This is the lowest state found from eight collinear starts. The list's distances and energies, per Re, are from rougher runs with fewer k-points, on the structure relaxed from parallel spins. With the two compared states relaxed and with the full k-points, the best other state of short period (spins opposed in none of the pairs at 6.45 Å and half at 6.48 Å) lies 14.8 meV per Re higher. An order that turns over less often, as with two layers up and two down, or unevenly, as with one spin in four, lies closer to parallel spins, at +8.7 meV per Re with the full k-points, but isn't counted as the best other state. The list leaves out further states, from +45 up.", "It is a half-metal, with its gap in the minority spin."]}}